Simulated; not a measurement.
{"formula": "GeSe", "space_group": "Pnma", "property": "point defect", "of": {"defect": "Nd on Ge's site"}, "method": {"name": "r²SCAN+rVV10 supercell at one k-point, searched from several starting structures in PBEsol, corrected for its size, and set against HSE06's band edges, with the energies of the states that are stable or nearly so from a larger supercell of 96 atoms, with the 4f electrons of Nd held in the core, as many as Nd³⁺ has", "program": "VASP 6.6.1, with our DFT code for the band edges and the permittivity, and pydefect 0.10.1 for the correction", "known_error": "This sort of defect wasn't checked systematically, but donors' levels deeper than 0.1 eV were 0.4 eV from measured ones on average, and anion vacancies' 0.6 eV; any level at which the 4f shell of Nd gains or loses an electron is missing, and so is any charge that needs one; formation energies were 0.5 eV off for Schottky and Frenkel pairs, nearly all in halides, and a like calculation of neutral oxygen vacancies was 0.8 eV off; those tests had no larger supercell."}, "notes": ["Charges from +1 to −1 were calculated, in a supercell of 48 atoms whose images lie 9.9 Å apart. There, at one mean-value k-point, away from Γ, VASP relaxed nine defect structures with PBEsol, and then, with r²SCAN+rVV10, the best at each charge that the defect held. A relaxation stops, often at its first step in the second functional, once it is predicted to gain under 4 meV more in the first or 8 meV in the second, and that gain is counted. One that runs out of steps may have up to 50 meV left. The size correction (after Kumagai and Oba) uses a static permittivity of 17 to 22 by axis.", "The 4f electrons of Nd are held in the core, so any band edge, level or trapping that they would bring is left out.", "A DX centre isn't ruled out, since the search has missed that deep state of charge −1 in other such donors. Only the nearest neighbours are listed, so longer bonds may be left out.", "The remaining notes are on the crystal's structure and ground state.", "A real form can lie above another if it is made at high pressure or temperature. DFT can also misrank two forms, as r²SCAN puts rutile above anatase, and hcp Co above bcc."], "caution": "The crystal's structure or ground state is in some doubt; see the notes after the results.", "structure": {"cell": {"a": 10.957, "b": 3.798, "c": 4.547}, "sites": [["Ge", "4c", 0.1242, 0.25, 0.1164], ["Se", "4c", 0.3518, 0.25, 0.9896]], "relaxed_in": "r²SCAN+rVV10", "starting_structure": "a measured one from the Crystallography Open Database"}, "values": {"host_band_gap_eV": 1.36, "stable_charges": [1, 0], "transition_levels": [{"charges": "+1/0", "above_valence_band_eV": 1.35, "below_conduction_band_eV": 0.01, "kind": "shallow donor"}], "formation_energy_with_fermi_level_at_valence_band_top_eV": {"+1": 0.35, "0": 1.7}, "formation_energy_with_fermi_level_in_mid_gap_eV": 1.03, "growth_for_these_energies": {"favours_the_defect": "most", "chemical_potentials_from_elements_at_0_K_eV": {"Nd": -4.95, "Ge": 0.0}, "in_equilibrium_with": ["the phases into which the crystal would decompose, in its place", "elemental Ge", "solid Nd₆Ge₃Se₁₄ from the Materials Project"]}}, "ground_state": {"method": "r²SCAN+rVV10", "program": "our DFT code", "energy_above_hull_meV_per_atom": 29, "magnetic_order": "none"}, "notes_on_the_results": {"notes": ["Aligned by the mean electrostatic potential, HSE06's valence-band top lies 0.13 eV below r²SCAN+rVV10's, and its conduction-band bottom 0.20 eV above r²SCAN+rVV10's, whose gap is 1.02 eV with the supercell's settings. Unless it is said below, a deep level stays put while those edges move, so its depth changes by that edge's shift.", "With r²SCAN+rVV10, VASP also relaxed the states that are stable or nearly so in a larger supercell, of 96 atoms whose images lie 14.2 Å apart, and corrected them likewise. That changed their energies by +0.20 eV at +1. The results include those changes, while the structures and any other state's energy are the first cell's. Counting from the valence-band top, the first cell alone gave (+1/0) shallow, under 0.01 eV from the conduction-band bottom by a hydrogen-like model. A still larger cell might move the formation energy by up to as much again, either way.", "The level (+1/0) is shallow: no deeper state of its electron was found by a search that began in PBEsol, and a hydrogen-like model with a calculated band mass of 0.26 free-electron masses binds it by under 0.01 eV.", "At a charge of +1, it has 7 Se at 2.96 to 3.35 Å and 2 Ge at 3.14 Å, where Ge had 3 Se at 2.56 Å, and lies 0.7 Å off the site.", "These energies put the crystal 13 meV per atom above its competing phases of other formulas, which is within the functional's error, so it is taken as level with them, which narrows the chemical potentials' range or fixes them.", "The remaining notes are on the crystal's structure and ground state.", "The crystal lies 29 meV per atom above another structure of this formula, one from Alexandria in space group R-3m.", "At its size, the gap in r²SCAN+rVV10 is typically 20 to 40% too narrow, by our tests, and can be under half the real one."]}, "run_times": {"this_property": ["Our DFT code, r²SCAN single point, 2 runs (8 atoms): 8 s (60 k-points) and 13 s (210 k-points) on 4 vCPUs (AMD EPYC).", "Our DFT code, r²SCAN single point with band energies, 3 runs (8 atoms): from 5 s (120 k-points, bands at 4 k-points) to 14 s (60 k-points, bands at 84 k-points) on 4 vCPUs (AMD EPYC), summing to 28 s.", "Our DFT code, HSE06 single point with band energies (8 atoms, 108 k-points, bands at 6 k-points): 1.9 min on 16 vCPUs (AMD EPYC).", "Our DFT code, r²SCAN DFPT Γ-point phonons, permittivity and Born charges with their ground state (8 atoms, 120 k-points, 576-point k-mesh for the density and further k-points of its own for the field's response): 93 s on 16 vCPUs (AMD EPYC).", "pydefect, finite-size charge corrections, 9 runs: 2 to 3 s each on 4 vCPUs (AMD EPYC), summing to 25 s.", "Its runs, timed or not, include those on the perfect crystal, and any on an element, but not those behind its hull of competing phases."]}}